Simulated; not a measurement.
{"formula": "La2Zn4AlSi3", "space_group": "P-4m2", "property": "orbital make-up of the electronic states", "method": {"name": "r²SCAN, with Löwdin's projections of the states", "program": "our DFT code", "known_error": "In our tests on 61 crystals, our DFT code and VASP agreed within 0.05 eV on a centre and 1 point on a share nine times in ten, but another choice of orbitals often changes a share by 10 to 60% of itself, and typically moves a centre by 0.1 eV, or by 0.3 for an early metal's d and 0.7 for a metal's p."}, "notes": ["Our DFT code projects the states on free atoms' orbitals, made orthogonal by Löwdin's method, and our own script averages over energy, so counts and shares are approximate.", "A shell's centre is the mean energy of the middle 80% of its filled states, over all its element's atoms, and its marks are the means around their 10% and 90% points. Its count includes its share of the bonds, so a formally empty shell has one too.", "In our tests against measurement (in arXiv:1505.05245 and arXiv:2007.11150), r²SCAN put the d states of Zn and Cd 1.6 to 3.2 eV too high.", "Energies are from the Fermi level, and states are counted down to −12 eV, or −17 for La 5d, Zn 3d, Al 3p and Si 3p. A shell may have gaps between its marks, so its centre is a mean and needn't be a level. Weight in a distant band can pull a mark far out, and the centre too.", "Densities of states are of both spins, and are converged to about 5%, except beside narrow peaks and in dips. Those at the Fermi level are averaged over about 0.1 eV, so beside a steep edge they take in its tail.", "The rest of the states lies in shells that aren't named, such as most elements' outer s, or in no orbital, as between the atoms. Most metals' empty p shells aren't projected on, so their neighbours' counts and shares take in part of that weight.", "The d shell of La is wide enough to take in part of the neighbours' states, so its weight in the filled states and at the Fermi level can be too high.", "The f shell of La is empty in the free atom, so its count is mixed in from other states, and its weight in the filled states and at the Fermi level depends much on the projection."], "values": {"filled_shells": {"La 5d": {"electrons_per_atom": 2.5, "centre_eV": -3.24, "lower_mark_eV": -8.2, "upper_mark_eV": -0.8}, "La 4f": {"electrons_per_atom": 0.2, "centre_eV": -1.87, "lower_mark_eV": -5.6, "upper_mark_eV": -0.2}, "Zn 3d": {"electrons_per_atom": 9.9, "centre_eV": -8.27, "lower_mark_eV": -8.6, "upper_mark_eV": -7.9}, "Al 3p": {"electrons_per_atom": 2.5, "centre_eV": -3.62, "lower_mark_eV": -9.0, "upper_mark_eV": -0.9}, "Si 3p": {"electrons_per_atom": 3.5, "centre_eV": -3.55, "lower_mark_eV": -7.1, "upper_mark_eV": -1.4}}, "states_at_the_fermi_level_per_eV_per_atom": 0.28, "mean_states_per_eV_per_atom_in_ranges_from_the_fermi_level": {"−1.5 to 0 eV": 0.24, "−0.3 to 0 eV": 0.26, "0 to 0.3 eV": 0.38, "0 to 1.5 eV": 0.62}, "shares_at_the_fermi_level_percent": {"La 5d": 37, "Si 3p": 15, "Al 3p": 9, "La 4f": 8, "Zn 3d": 1, "the rest": 28}, "states_at_the_fermi_level_per_eV_per_atom_of_its_element": {"La 5d": 0.52, "La 4f": 0.12, "Zn 3d": 0.01, "Al 3p": 0.26, "Si 3p": 0.14}}, "structure": {"cell": {"a": 4.276, "c": 10.317}, "sites": [["La", "2g", 0, 0.5, 0.2487], ["Zn", "1a", 0, 0, 0], ["Zn", "1b", 0.5, 0.5, 0], ["Zn", "2g", 0, 0.5, 0.6332], ["Al", "1c", 0.5, 0.5, 0.5], ["Si", "1d", 0, 0, 0.5], ["Si", "2g", 0, 0.5, 0.8679]], "relaxed_in": "r²SCAN", "starting_structure": "a calculated one from the Alexandria database"}, "ground_state": {"method": "r²SCAN", "program": "our DFT code", "energy_above_hull_meV_per_atom": 27, "magnetic_order": "none"}, "notes_on_the_results": {"notes": ["Within 1.5 eV of the Fermi level the density of states, per eV and atom and averaged over about 0.1 eV, is highest (1.17) at the upper end of that range. Within 1.5 eV of the Fermi level it is lowest (0.10) at −0.45 eV."]}, "run_times": {"this_property": ["Our DFT code, r²SCAN single point with density of states (10 atoms, 256 k-points, 1,575-point k-mesh for the density of states): 26 s on 16 vCPUs (AMD EPYC)."]}}